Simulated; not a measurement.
{"formula": "KCdUTe3", "space_group": "P2_1/m", "property": "orbital make-up of the electronic states", "method": {"name": "r²SCAN+rVV10, with Löwdin's projections of the states", "program": "our DFT code", "known_error": "In our tests on 61 crystals, our DFT code and VASP agreed within 0.05 eV on a centre and 1 point on a share nine times in ten, but another choice of orbitals often changes a share by 10 to 60% of itself, and typically moves a centre by 0.1 eV, or by 0.3 for an early metal's d and 0.7 for a metal's p."}, "notes": ["Our DFT code projects the states on free atoms' orbitals, made orthogonal by Löwdin's method, and our own script averages over energy, so counts and shares are approximate.", "A shell's centre is the mean energy of the middle 80% of its filled states, over all its element's atoms, and its marks are the means around their 10% and 90% points. Its count includes its share of the bonds, so a formally empty shell has one too.", "In our tests against measurement (in arXiv:1505.05245 and arXiv:2007.11150), r²SCAN put the d states of Zn and Cd 1.6 to 3.2 eV too high.", "Energies are from the valence-band top, and states are counted down to −12 eV, or −17 for K 3p, Cd 4d, U 6d, Te 5s and Te 5p. A shell may have gaps between its marks, so its centre is a mean and needn't be a level. Weight in a distant band can pull a mark far out, and the centre too.", "In reality the 5f states of U are much changed by spin–orbit coupling and by correlation, which are left out, so their figures are only a rough guide.", "The shares of the highest filled and the lowest empty state are means over any states that are degenerate with them. Those within 0.3 eV can differ, since a flatter band nearby can outweigh that state.", "The rest of the states lies in shells that aren't named, such as most elements' outer s, or in no orbital, as between the atoms. Most metals' empty p shells aren't projected on, so their neighbours' counts and shares take in part of that weight.", "The d shell of U is wide enough to take in part of the neighbours' states, so its weight in the filled states can be too high.", "These states are calculated without spin–orbit coupling, which would split Te 5p, and could mix or swap the make-up of the band edges.", "The remaining notes are on the crystal's structure and ground state.", "A partly filled 5f shell has several states in r²SCAN, and a calculation can end in one that is up to 0.1 eV per atom above the lowest, with another gap and another ranking of the magnetic orders.", "The ground state's moments on uranium are the spins alone, without the orbital moments that spin–orbit coupling brings. The real moments on uranium, and their order, may be quite different, or they may vanish.", "With spin–orbit coupling a gap in r²SCAN+rVV10 is usually too narrow, so it needn't be nearer the real one than the gap without.", "r²SCAN+rVV10 can choose the wrong magnetic order, or give one to a crystal that really has none."], "caution": "The crystal's structure or ground state is in some doubt; see the notes after the results.", "values": {"filled_shells": {"K 3p": {"electrons_per_atom": 6.0, "centre_eV": -15.13, "lower_mark_eV": -15.2, "upper_mark_eV": -15.1}, "Cd 4d": {"electrons_per_atom": 10.0, "centre_eV": -9.93, "lower_mark_eV": -10.4, "upper_mark_eV": -9.7}, "U 6d": {"electrons_per_atom": 2.1, "centre_eV": null, "lower_mark_eV": null, "upper_mark_eV": -2.2}, "U 5f": {"electrons_per_atom": 3.2, "centre_eV": -0.3, "lower_mark_eV": -1.6, "upper_mark_eV": -0.1}, "Te 5s": {"electrons_per_atom": 1.8, "centre_eV": -11.56, "lower_mark_eV": -12.4, "upper_mark_eV": -9.4}, "Te 5p": {"electrons_per_atom": 4.7, "centre_eV": -2.96, "lower_mark_eV": -4.6, "upper_mark_eV": -2.0}}, "shares_within_0.3_eV_of_the_valence_band_top_percent": {"U 5f": 93, "Te 5p": 4, "U 6d": 2, "the rest": 1}, "shares_within_0.3_eV_of_the_conduction_band_bottom_percent": {"U 6d": 59, "Te 5p": 11, "U 5f": 11, "Te 5s": 1, "the rest": 18}, "shares_of_the_highest_filled_state_percent": {"U 5f": 92, "Te 5p": 7}, "shares_of_the_lowest_empty_state_percent": {"U 6d": 73, "Te 5p": 8, "U 5f": 3, "the rest": 16}, "other_spins_edge_below_the_valence_band_top_eV": 1.54, "other_spins_edge_above_the_conduction_band_bottom_eV": 0.31, "top_and_bottom_have_opposite_spins": false}, "structure": {"cell": {"a": 9.433, "b": 4.563, "c": 10.537, "beta": 105.44}, "sites": [["K", "2e", 0.2098, 0.25, 0.2424], ["Cd", "2e", 0.0854, 0.25, 0.6063], ["U", "2e", 0.6767, 0.25, 0.1402], ["Te", "2e", 0.0905, 0.25, 0.8718], ["Te", "2e", 0.5447, 0.25, 0.8331], ["Te", "2e", 0.7691, 0.25, 0.4678]], "relaxed_in": "r²SCAN+rVV10", "starting_structure": "a calculated one from the Alexandria database"}, "ground_state": {"method": "r²SCAN+rVV10", "program": "our DFT code", "energy_above_hull_meV_per_atom": 39, "magnetic_order": "ferromagnetic", "kind_of_order_is_decided_in_this_method": false}, "notes_on_the_results": {"notes": ["Part of U 6d lies far down, among the s bands, which pull its lower mark down to −11.1 eV, and can pull its centre too, which comes out at −3.95 eV, so neither is given as a value.", "The highest energy at which K 3p holds most of the states is −15.05 eV, and the next band begins 2.50 eV above that.", "The remaining notes are on the crystal's structure and ground state.", "The magnetic order is undecided, since the lowest states are too close to rank with confidence.", "The gap depends on the order: in r²SCAN+rVV10 and on the same k-points, another state, with opposed spins and no net moment, has a gap that is 0.28 eV wider.", "The magnetic order is in doubt, since the runs that ranked the orders may have filled the orbitals differently.", "In r²SCAN+rVV10, a gap as narrow as this crystal's is often half the real one, or less."]}, "run_times": {"this_property": ["Our DFT code, r²SCAN+rVV10 single point with density of states (12 atoms, 84 k-points, 432-point k-mesh for the density of states, spin-polarised): 11 min on 16 vCPUs (Intel Xeon)."]}}